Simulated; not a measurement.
{"property": "adsorption energy", "adsorbate": "WCl6", "adsorbate_name": "tungsten hexachloride", "adsorbate_formula": "Cl6W", "surface": "bare monoclinic ZrO₂(-111)", "series": ["Adsorption of compounds of W on bare monoclinic ZrO₂(-111), changing the ligands", "Adsorption of WCl6 on bare oxides, changing the oxide"], "definition": "The energy of the slab with one adsorbate, less those of the relaxed clean slab and the free adsorbate, so that a negative one means binding. It has no zero-point, thermal or spin–orbit term.", "method": "Plane-wave PAW DFT, with a dipole correction and Gaussian smearing of 0.01 eV, extrapolated to none. r²SCAN+rVV10 relaxed the slabs at a cutoff of 570 eV with the Γ point. rev-vdW-DF2, RPBE-D3, HSE06-D3 and ωB97M-V are self-consistent single points on those structures, at 510 eV (570 for ωB97M-V). D3 is the dftd3 library's, with zero damping for RPBE and Becke–Johnson damping for HSE06. The free adsorbate is in a box, at Γ. The DFT code's cutoffs are the middle of a smooth edge, and its single points have its search for lower electronic states. The slab's runs have no spin, and that with the adsorbate was tested for a magnetic state.", "slab": "The slab was cut from the bulk crystal, with 3 trilayers, of which the lowest is held. Its back is bare and relaxed. Its cell has 72 O and 36 Zr, and one adsorbate on one side, which is 0.75 per nm².", "search": "The learned potential PET-MAD with D3 and another learned potential proposed poses from 240 starts and 48 further moves. DFT took a few steps in 17 trials, and went on to relax 3. The search was for the whole molecule, and didn't look for its reactions, whose products may lie much lower. Starts were put in contact, so a barrier may lie between the gas and a structure here.", "known_errors": "Against 25 measured energies of small molecules on bare MgO, TiO₂ and ZnO, r²SCAN+rVV10 passed our check. It missed them by 0.12 eV on average (20% of their mean), always binding too strongly, and changes between like cases by 0.08 eV (23%). The other methods' errors in the energies were 9% in rev-vdW-DF2, 17% in RPBE-D3, 24% in HSE06-D3 and 19% in ωB97M-V. None of those adsorbates had Cl or W, so this case counts as unchecked. In 76 adsorptions of molecules on silicon and, less often, its oxide and nitride, mostly weak ones, the mean differences from our values corrected to CCSD(T) were 8% (0.05 eV) for r²SCAN+rVV10, 10% for rev-vdW-DF2, 12% for ωB97M-V, 15% for RPBE-D3 and 17% for HSE06-D3. In 70 random cases, two searches that were at least as thorough as this one differed by over 0.05 eV in five (by up to 1.2 eV, or about 50%), and in a sixth only one of them found a minimum with the molecule whole. So a lower structure is missed in a few per cent or more. In 25 cases, 1.3 to 2 times the area moved the energy by 0.02 eV on average (1%), and 0.19 at most. In 27 cases on nine crystalline faces, a slab half as thick again moved it by 0.01 eV on average (1%) and 0.08 at most, but on rutile TiO₂(110) the thickness moved it by up to 0.3 eV (12%).", "adsorption_energy_eV": {"r²SCAN+rVV10": -1.76, "rev-vdW-DF2": -1.36, "RPBE-D3": -1.06, "HSE06-D3": -2.31, "ωB97M-V": -2.18}, "agreement": "The 5 functionals agree on the sign. They span 1.25 eV, or 71% of r²SCAN+rVV10's value.", "lower_product_from_another_start": {"about": "So in r²SCAN+rVV10 the whole adsorbate is at best metastable. The barrier to this wasn't calculated and may be high, and other products may lie lower.", "binding": "It is split into Cl5W (bonded to the surface's O and Zr) and Cl (bonded to the surface's Zr). Within the adsorbate 1 W–Cl bond opened.", "energy_from_the_same_zero_eV": {"r²SCAN+rVV10": -3.48, "rev-vdW-DF2": -2.96, "RPBE-D3": -2.77, "HSE06-D3": -3.84, "ωB97M-V": -3.83}}, "in_r²SCAN+rVV10": {"geometry": {"about": "A bond here is a distance within 0.4 Å of the sum of two covalent radii, or 0.3 Å with H.", "binding": "Its W is bonded to 1 O of the surface; 3 of its Cl are each bonded to 1 Zr of the surface. Within the slab 1 Zr–O bond opened.", "bonds_to_the_surface": {"adsorbate W (which had bonds to 6 Cl) to surface O (which had bonds to 3 Zr)": {"ang": [1.84], "bond_index_ICOBI": [1.15]}, "adsorbate Cl (which had bonds to 1 W) to surface Zr (which had bonds to 6 O)": {"ang": [2.59, 2.65, 2.73], "bond_index_ICOBI": [0.48, 0.4, 0.31]}}, "height_of_its_lowest_Cl_over_the_outermost_O_ang": 1.29, "its_most_changed_bonds_free_and_adsorbed_ang": {"W–Cl": [[2.291, 2.627], [2.291, 2.522], [2.291, 2.51], [2.291, 2.337]]}, "largest_move_in_the_slab_but_for_H_ang": {"O": 0.79}, "shortest_distance_to_its_periodic_images_ang": 7.59}, "parts_of_the_energy_eV": {"straining_the_slab": 2.51, "straining_the_adsorbate": 3.53, "joining_the_two_in_those_shapes": -7.8}, "rVV10's_term_within_the_whole_eV": -0.7, "bader_charges_e": {"net_on_the_adsorbate's_atoms": -0.35, "at_its_closest_bonds_before_and_after": {"adsorbate W (which had bonds to 6 Cl)": [2.55, 2.58], "surface O (which had bonds to 3 Zr)": [-1.36, -1.15], "adsorbate Cl (which had bonds to 1 W)": [-0.42, -0.59], "surface Zr (which had bonds to 6 O)": [2.65, 2.65]}}, "dipole_of_the_free_adsorbate_debye": 0.0, "shift_of_the_vacuum_level_on_adsorption_eV": 0.57, "other_relaxed_structures": [{"binding": "2 of its Cl are each bonded to 1 Zr of the surface.", "closest_bonds": ["adsorbate Cl (which had bonds to 1 W) to surface Zr (which had bonds to 6 O), 2.94 Å", "adsorbate Cl (which had bonds to 1 W) to surface Zr (which had bonds to 6 O), 3.11 Å"], "energy_from_the_same_zero_eV": -0.88}], "structure": {"about": "In Å, from the slab's nearest atom, with z along the outward normal.", "cell_ang": [[11.97, 0.0, 0.0], [-4.981, 11.115, 0.0], [0.0, 0.0, 30.0]], "adsorbate": ["W -0.05 -0.05 1.84", "Cl 0.09 2.43 1.38", "Cl -1.36 -1.84 2.35", "Cl 1.96 0.48 2.77", "Cl 1.42 -2.03 1.39", "Cl -0.91 0.83 3.83", "Cl -2.46 0.74 1.15"], "nearest_atoms_of_the_slab": ["O 0.00 0.00 0.00", "Zr -2.02 0.81 -1.41", "Zr 1.30 2.50 -0.98", "Zr 0.65 -1.84 -1.22", "O 0.10 4.36 -0.68", "O -3.95 0.26 -1.43", "O 1.85 -3.52 -1.23", "O 2.62 -1.11 -1.32", "O -0.62 -3.34 -0.61", "O 2.77 1.46 -0.14", "O -3.10 2.63 -1.36", "O -3.57 -2.18 -0.16", "O -0.62 2.22 -2.06", "O -1.35 -1.12 -1.97", "O 2.53 4.06 -1.10", "Zr -5.13 2.05 -1.35", "Zr 3.77 -2.88 -1.60"]}}, "orbital_levels_from_the_vacuum_eV": {"about": "A thin slab's edges differ from a thick crystal's, and may be those of either face. An empty level within 1.2 eV of the vacuum is left out.", "r²SCAN+rVV10": {"clean_slab_over_the_whole_zone": {"highest_filled": -6.85, "lowest_empty": -2.74}, "free_adsorbate": {"highest_filled": -8.13, "lowest_empty": -5.73}, "with_the_adsorbate_on_the_mesh": {"highest_filled": -7.45, "lowest_empty": -5.35, "shares_of_those_on_the_adsorbate": [0.82, 0.86]}}, "HSE06": {"clean_slab_over_the_whole_zone": {"highest_filled": -7.54, "lowest_empty": -2.34}, "free_adsorbate": {"highest_filled": -8.75, "lowest_empty": -5.55}, "with_the_adsorbate_on_the_mesh": {"highest_filled": -8.09, "lowest_empty": -5.08, "shares_of_those_on_the_adsorbate": [0.88, 0.86]}}}, "runs_below": "They are those on the slab with its adsorbate, and any that ran out of memory. The references' had like inputs, and are left out with their warnings. The first steps were stopped after six on purpose, which the DFT code can call a failure.", "run_times": ["relaxations with a learned potential, and not DFT (115 atoms): 31 s on one shared H100.", "search for poses with the learned potential PET-MAD-S 1.6.0 and D3 (115 atoms): 954 s on 16 vCPUs (Intel Xeon).", "r²SCAN+rVV10 first steps from several poses in the DFT code, 5 runs (115 atoms): 157 to 482 s each on 8 vCPUs (AMD EPYC, Intel Xeon).", "r²SCAN+rVV10 relaxation, 2 runs (115 atoms): 48 to 248 s each on 8 vCPUs (AMD EPYC, Intel Xeon).", "r²SCAN+rVV10 single point, 3 runs (115 atoms): 165 to 374 s each on 8 vCPUs (AMD EPYC, Intel Xeon).", "rev-vdW-DF2 and RPBE single points, 2 runs (115 atoms): 57 to 126 s each on 8 vCPUs (Intel Xeon).", "HSE06 single point, 2 runs (115 atoms): 528 to 682 s each on 8 vCPUs (AMD EPYC, Intel Xeon).", "ωB97M-V single point, 2 runs (115 atoms): 3,246 to 3,855 s each on 8 vCPUs (Intel Xeon)."]}